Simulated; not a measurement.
{"material": "P-3m1 NiTe₂(0001) on Pm-3m Sr₃SnO(100)", "family": "joints between two conductors", "design": {"substrate": "Sr3SnO", "film": "NiTe2", "fit": 1}, "method": "One abrupt interface between two stoichiometric slabs in vacuum, at 0 K, with the film strained to the substrate. Indices are on the axes of each space group's standard setting. Each crystal was relaxed beforehand in r²SCAN+rVV10 in VASP. The learned potential PET-MAD ranked its faces and endings, and with D3 chose the arrangement, and but for magnetic metals and some other magnets set the film's thinning and inner displacements and each slab's far face, which DFT holds as they are. r²SCAN+rVV10 in our DFT code (PAW, 480 eV, dipole correction) relaxed up to 6 Å on each side of the interface, and the same atoms of each slab alone, for up to three pairs of endings. The values are those of the pair with the highest work of separation less the cost of its two cuts, which is the potential's less what the bare slabs gain in DFT.", "check_against_measurements": {"summary": "The works were compared with published values for 30 pairs. The 6 pairs of solid elements, whose values rest on estimated surface energies, were 0.27 J/m² off (root mean square), but the 24 of a metal on a carbide, nitride or boride, mostly measured as liquid drops and then raised by 28% (the median by which the solid metals' calculated surface energies exceed their liquids' measured surface tensions), were 1.3 J/m² too high on average, and their differences hardly beat predicting none (1.15 against 1.26 J/m²). The work functions of 41 faces, nearly all of elements, were 0.31 eV off, and 0.11 eV too low on average. Works between other compounds, and the distance, are unchecked. About a fifth of the library was added after this comparison: most of its magnets, ordered alloys and semimetals, every crystal of over 24 atoms, and those with Pr, Nd or a noble gas.", "properties": {"work of separation": {"bar": "missed, with an error in a change of 1.18 J/m², against a bar of 0.45 and 1.44 for predicting no change", "least_change_taken_as_resolved": "1.45 J/m²"}, "contact potential": {"bar": "missed, with an error in a change of 0.41 eV, against a bar of 0.30 and 0.82 for predicting no change", "least_change_taken_as_resolved": "0.45 eV"}}}, "warnings": ["Nothing tests how far the two crystals would react in time, or whether this interface could be grown. Other faces, endings or oxygen contents can give very different values."], "caution": "Some of these results are doubtful; see the notes after them.", "substrate": {"formula": "Sr3SnO", "space_group": "Pm-3m", "lattice_lengths_A": [5.131, 5.131, 5.131], "face": "(100)", "cells_in_the_ending": 1, "outer_planes_before_relaxing": "Sr₂O, SrSn at 2.6 Å", "on_the_relaxed_bare_face": "each element's outermost atom lies at a depth of 0.0 Å for Sr, 0.2 Å for O and 2.5 Å for Sn", "bare_work_function_eV": 2.97}, "film": {"formula": "NiTe2", "space_group": "P-3m1", "lattice_lengths_A": [3.849, 3.849, 5.288], "face": "(0001)", "cells_in_the_ending": 1, "outer_planes_before_relaxing": "Te, Ni at 1.3 Å, Te at 2.6 Å", "on_the_relaxed_bare_face": "each element's outermost atom lies at a depth of 0.0 Å for Te and 1.3 Å for Ni", "note": "The lattice lengths are the unstrained crystal's, and the bare levels the strained film's.", "bare_work_function_eV": 4.67}, "fit": "12 cells of NiTe₂(0001) on 6 of Sr₃SnO(100), with [11-20] along [012], in 158.0 Å² and 198 atoms; the film is strained by +4.8% and −2.1% in the plane and −1.5% along its normal", "values": {"work_of_separation_J_per_m2": 1.5, "shortest_distance_across_A": 3.15, "contact_potential_eV": 1.7}, "standard_errors": {}, "definitions": {"work_of_separation_J_per_m2": "The energy to part the interface into two relaxed slabs, with the film still strained.", "shortest_distance_across_A": "The shortest distance between an atom of the substrate and one of the film.", "contact_potential_eV": "The film's work function less the substrate's, on the bare faces that join."}, "search": ["the learned potential PET-MAD, with D3's dispersion, relaxed 32 placings of 2 pairs of endings, and has a work of separation of 1.47 J/m² for this one", "Sr₃SnO ends, before relaxing and in one cell of its face, in Sr₂O, SrSn at 2.6 Å", "NiTe₂ ends, before relaxing and in one cell of its face, in Te, Ni at 1.3 Å, Te at 2.6 Å"], "other_endings": ["in the same DFT with Sr₃SnO ending in SrSn, Sr₂O at 2.6 Å, which ranks 0.46 J/m² behind: contact potential +1.32 eV and work of separation 1.03 J/m², with a bare work function of 3.35 eV for Sr₃SnO and Te–Sn nearest across (its joined cell's furthest atom, of Te, moved 0.62 Å)"], "bonding": "shortest distance across 3.15 Å (Te–Sr, the film's atom first); contacts within 1.17 times their covalent radii and 0.7 Å of both atoms' shortest: Te–Sr 17.1 per nm² at 3.15–3.80 Å", "structure": {"cell_A": [[5.131, 10.262, 0.0], [-10.262, 10.262, 0.0], [0.0, 0.0, 43.2]], "symbols": "Sr Sn Sr Sr O Sr Sn Sr Sr O Sr Sn Sr Sr O Sr Sn Sr Sr O Sr Sn Sr Sr O Sr Sn Sr Sr O Sr Sn Sr Sr O Sr Sn Sr Sr O Sr Sn Sr Sr O Sr Sn Sr Sr O Sr Sn Sr Sr O Sr Sn Sr Sr O Sr Sn Sr Sr O Sr Sn Sr Sr O Sr Sn Sr Sr O Sr Sn Sr Sr O Sr Sn Sr Sr O Sr Sn Sr Sr O Te Ni Te Te Ni Te Te Ni Te Te Ni Te Te Ni Te Te Ni Te Te Ni Te Te Ni Te Te Ni Te Te Ni Te Te Ni Te Te Ni Te Te Ni Te Te Ni Te Te Ni Te Te Ni Te Te Ni Te Te Ni Te Te Ni Te Te Ni Te Te Ni Te Te Ni Te Te Ni Te Te Ni Te Te Ni Te Te Ni Te Te Ni Te Te Ni Te Te Ni Te Te Ni Te Te Ni Te Te Ni Te Te Ni Te Te Ni Te Te Ni Te Te Ni Te", "substrate_atoms": 90, "positions_from_the_learned_potential_A": [[-2.57, 7.7, 7.07], [-0.01, 15.39, 7.43], [-5.13, 7.7, 9.81], [-2.57, 5.13, 9.81], [-2.57, 7.7, 9.77], [-2.57, 7.7, 12.41], [-5.13, 5.13, 12.41], [-5.13, 7.7, 14.97], [-2.57, 5.13, 14.97], [-2.57, 7.7, 14.97], [-2.58, 7.66, 17.61], [0.02, 15.36, 17.67], [-5.19, 7.61, 20.35], [-2.43, 5.16, 20.37], [-2.57, 7.77, 19.96], [-2.57, 12.83, 7.07], [-5.14, 10.26, 7.43], [-5.13, 12.83, 9.81], [-2.57, 10.26, 9.81], [-2.57, 12.83, 9.77], [-2.57, 12.83, 12.41], [-5.13, 10.26, 12.41], [-5.13, 12.83, 14.97], [-2.57, 10.26, 14.97], [-2.57, 12.83, 14.97], [-2.63, 12.82, 17.56], [-5.16, 10.25, 17.57], [-5.34, 12.77, 20.3], [-2.81, 10.3, 20.16], [-2.54, 12.76, 19.91], [-2.57, 17.96, 7.07], [-5.14, 15.39, 7.43], [-5.13, 17.96, 9.81], [-2.57, 15.39, 9.81], [-2.57, 17.96, 9.77], [-7.7, 7.7, 12.41], [-5.13, 15.39, 12.41], [-5.13, 17.96, 14.97], [-2.57, 15.39, 14.97], [-7.7, 7.7, 14.97], [-2.52, 17.86, 17.55], [-5.14, 15.37, 17.67], [-5.06, 17.95, 20.16], [-2.58, 15.2, 20.3], [-2.56, 17.9, 19.9], [-7.7, 12.83, 7.07], [5.13, 10.26, 7.43], [-0.0, 2.57, 9.81], [-7.7, 10.26, 9.81], [-7.7, 12.83, 9.77], [-7.7, 12.83, 12.41], [0.0, 0.0, 12.41], [-0.0, 2.57, 14.97], [-7.7, 10.26, 14.97], [-7.7, 12.83, 14.97], [-7.75, 12.88, 17.56], [-10.23, 10.25, 17.5], [0.12, 2.64, 20.44], [-7.72, 10.19, 20.08], [-7.73, 12.76, 19.91], [2.56, 7.7, 7.07], [-0.01, 5.13, 7.43], [-0.0, 7.7, 9.81], [2.56, 5.13, 9.81], [2.56, 7.7, 9.77], [2.57, 7.7, 12.41], [-0.0, 5.13, 12.41], [0.0, 7.7, 14.97], [2.57, 5.13, 14.97], [2.57, 7.7, 14.97], [2.54, 7.7, 17.55], [0.02, 5.18, 17.62], [-0.03, 8.06, 20.28], [2.5, 5.34, 20.28], [2.6, 7.79, 19.91], [2.56, 12.83, 7.07], [-0.01, 10.26, 7.43], [-0.0, 12.83, 9.81], [2.56, 10.26, 9.81], [2.56, 12.83, 9.77], [-2.57, 2.57, 12.41], [-0.0, 10.26, 12.41], [0.0, 12.83, 14.97], [2.57, 10.26, 14.97], [-2.57, 2.57, 14.97], [-2.43, 2.65, 17.57], [0.0, 10.29, 17.58], [0.07, 12.71, 20.03], [2.82, 10.31, 20.07], [-2.52, 2.58, 19.93], [-0.4, 10.95, 36.13], [1.5, 12.11, 34.84], [-0.46, 13.27, 33.58], [-0.2, 11.05, 30.89], [1.67, 12.2, 29.61], [-0.3, 13.35, 28.33], [-0.12, 11.22, 25.89], [1.76, 12.21, 24.51], [-0.14, 13.5, 23.18], [-2.53, 14.37, 36.13], [-0.64, 15.53, 34.84], [-2.6, 16.69, 33.58], [-2.34, 14.47, 30.89], [-0.46, 15.62, 29.61], [-2.44, 16.77, 28.33], [-2.21, 14.58, 25.82], [-0.3, 15.69, 24.56], [-2.16, 16.84, 23.18], [-4.67, 17.8, 36.13], [-7.91, 8.69, 34.84], [-4.74, 20.11, 33.58], [-4.48, 17.89, 30.89], [-7.73, 8.78, 29.61], [-9.7, 9.93, 28.33], [-4.29, 18.13, 25.51], [-7.4, 8.84, 24.29], [-10.01, 10.18, 22.36], [3.45, 10.95, 36.13], [0.21, 1.85, 34.84], [-1.74, 3.01, 33.58], [3.65, 11.05, 30.89], [0.39, 1.94, 29.61], [-1.58, 3.09, 28.33], [3.83, 11.04, 25.64], [0.51, 2.02, 24.34], [-1.55, 3.12, 23.27], [-2.11, 7.53, 36.13], [-0.21, 8.69, 34.84], [-2.17, 9.85, 33.58], [-1.91, 7.62, 30.89], [-0.04, 8.78, 29.61], [-2.01, 9.93, 28.33], [-1.66, 7.6, 25.7], [0.09, 8.93, 24.58], [-1.73, 9.99, 23.21], [-4.24, 10.95, 36.13], [-2.35, 12.11, 34.84], [-4.31, 13.27, 33.58], [-4.05, 11.05, 30.89], [-2.17, 12.2, 29.61], [-4.15, 13.35, 28.33], [-3.93, 11.08, 25.66], [-2.02, 12.29, 24.46], [-3.91, 13.53, 23.18], [-6.38, 14.37, 36.13], [-4.49, 15.53, 34.84], [-6.45, 16.69, 33.58], [-6.19, 14.47, 30.89], [-4.31, 15.62, 29.61], [-6.28, 16.77, 28.33], [-6.01, 14.53, 25.77], [-4.13, 15.73, 24.47], [-6.08, 16.75, 23.09], [1.74, 7.53, 36.13], [3.64, 8.69, 34.84], [1.68, 9.85, 33.58], [1.94, 7.62, 30.89], [3.81, 8.78, 29.61], [1.84, 9.93, 28.33], [2.05, 7.65, 25.55], [3.94, 8.87, 24.21], [1.81, 9.98, 23.16], [-3.82, 4.11, 36.13], [-1.92, 5.27, 34.84], [-3.88, 6.43, 33.58], [-3.62, 4.2, 30.89], [-1.75, 5.36, 29.61], [-3.72, 6.51, 28.33], [-3.47, 4.25, 25.83], [-1.59, 5.36, 24.43], [-3.6, 6.54, 23.21], [-5.95, 7.53, 36.13], [-4.06, 8.69, 34.84], [-6.02, 9.85, 33.58], [-5.76, 7.62, 30.89], [-3.88, 8.78, 29.61], [-5.86, 9.93, 28.33], [-5.53, 7.75, 25.73], [-3.68, 8.83, 24.38], [-5.55, 10.11, 22.58], [-8.09, 10.95, 36.13], [-6.2, 12.11, 34.84], [-8.16, 13.27, 33.58], [-7.9, 11.05, 30.89], [-6.02, 12.2, 29.61], [-7.99, 13.35, 28.33], [-7.75, 11.05, 25.47], [-5.82, 12.29, 24.36], [-7.77, 13.4, 23.15], [0.03, 4.11, 36.13], [1.92, 5.27, 34.84], [-0.03, 6.43, 33.58], [0.23, 4.2, 30.89], [2.1, 5.36, 29.61], [0.13, 6.51, 28.33], [0.4, 4.27, 25.71], [2.27, 5.35, 24.38], [0.22, 5.92, 22.56]], "relaxed_positions_A": [[-2.57, 7.7, 7.07], [-0.01, 15.39, 7.43], [-5.13, 7.7, 9.81], [-2.57, 5.13, 9.81], [-2.57, 7.7, 9.77], [-2.57, 7.7, 12.41], [-5.13, 5.13, 12.41], [-5.13, 7.7, 14.97], [-2.57, 5.13, 14.97], [-2.57, 7.7, 14.97], [-2.57, 7.66, 17.6], [0.01, 15.37, 17.64], [-5.19, 7.61, 20.32], [-2.41, 5.16, 20.37], [-2.57, 7.78, 19.94], [-2.57, 12.83, 7.07], [-5.14, 10.26, 7.43], [-5.13, 12.83, 9.81], [-2.57, 10.26, 9.81], [-2.57, 12.83, 9.77], [-2.57, 12.83, 12.41], [-5.13, 10.26, 12.41], [-5.13, 12.83, 14.97], [-2.57, 10.26, 14.97], [-2.57, 12.83, 14.97], [-2.63, 12.82, 17.55], [-5.16, 10.25, 17.53], [-5.34, 12.78, 20.29], [-2.82, 10.3, 20.15], [-2.54, 12.76, 19.89], [-2.57, 17.96, 7.07], [-5.14, 15.39, 7.43], [-5.13, 17.96, 9.81], [-2.57, 15.39, 9.81], [-2.57, 17.96, 9.77], [-7.7, 7.7, 12.41], [-5.13, 15.39, 12.41], [-5.13, 17.96, 14.97], [-2.57, 15.39, 14.97], [-7.7, 7.7, 14.97], [-2.52, 17.87, 17.55], [-5.15, 15.37, 17.64], [-5.07, 17.96, 20.15], [-2.6, 15.21, 20.28], [-2.57, 17.9, 19.89], [-7.7, 12.83, 7.07], [5.13, 10.26, 7.43], [-0.0, 2.57, 9.81], [-7.7, 10.26, 9.81], [-7.7, 12.83, 9.77], [-7.7, 12.83, 12.41], [0.0, 0.0, 12.41], [0.0, 2.57, 14.97], [-7.7, 10.26, 14.97], [-7.7, 12.83, 14.97], [-7.75, 12.88, 17.56], [-10.23, 10.25, 17.48], [0.13, 2.63, 20.41], [-7.71, 10.18, 20.08], [-7.73, 12.74, 19.89], [2.56, 7.7, 7.07], [-0.01, 5.13, 7.43], [-0.0, 7.7, 9.81], [2.56, 5.13, 9.81], [2.56, 7.7, 9.77], [2.57, 7.7, 12.41], [0.0, 5.13, 12.41], [0.0, 7.7, 14.97], [2.57, 5.13, 14.97], [2.57, 7.7, 14.97], [2.53, 7.7, 17.55], [0.02, 5.17, 17.58], [-0.02, 8.08, 20.28], [2.48, 5.34, 20.3], [2.58, 7.79, 19.89], [2.56, 12.83, 7.07], [-0.01, 10.26, 7.43], [-0.0, 12.83, 9.81], [2.56, 10.26, 9.81], [2.56, 12.83, 9.77], [-2.57, 2.57, 12.41], [0.0, 10.26, 12.41], [0.0, 12.83, 14.97], [2.57, 10.26, 14.97], [-2.57, 2.57, 14.97], [-2.46, 2.65, 17.57], [0.0, 10.28, 17.55], [0.06, 12.7, 20.04], [2.83, 10.31, 20.07], [-2.52, 2.57, 19.9], [-0.43, 10.97, 36.14], [1.47, 12.13, 34.85], [-0.49, 13.29, 33.59], [-0.23, 11.07, 30.9], [1.64, 12.22, 29.62], [-0.33, 13.37, 28.34], [-0.12, 11.22, 25.93], [1.76, 12.22, 24.52], [-0.15, 13.49, 23.21], [-2.56, 14.39, 36.14], [-0.67, 15.55, 34.85], [-2.63, 16.71, 33.59], [-2.37, 14.49, 30.9], [-0.49, 15.64, 29.62], [-2.47, 16.79, 28.34], [-2.21, 14.59, 25.85], [-0.29, 15.68, 24.58], [-2.15, 16.83, 23.19], [-4.7, 17.82, 36.14], [-7.94, 8.71, 34.85], [-4.77, 20.13, 33.59], [-4.51, 17.91, 30.9], [-7.76, 8.8, 29.62], [-9.73, 9.95, 28.34], [-4.27, 18.13, 25.5], [-7.36, 8.81, 24.32], [-10.0, 10.21, 22.38], [3.42, 10.97, 36.14], [0.18, 1.87, 34.85], [-1.77, 3.03, 33.59], [3.62, 11.07, 30.9], [0.36, 1.96, 29.62], [-1.61, 3.11, 28.34], [3.83, 11.03, 25.65], [0.5, 2.01, 24.31], [-1.57, 3.13, 23.24], [-2.14, 7.55, 36.14], [-0.24, 8.71, 34.85], [-2.2, 9.87, 33.59], [-1.94, 7.64, 30.9], [-0.07, 8.8, 29.62], [-2.04, 9.95, 28.34], [-1.65, 7.61, 25.71], [0.09, 8.95, 24.58], [-1.73, 10.0, 23.21], [-4.27, 10.97, 36.14], [-2.38, 12.13, 34.85], [-4.34, 13.29, 33.59], [-4.08, 11.07, 30.9], [-2.2, 12.22, 29.62], [-4.18, 13.37, 28.34], [-3.94, 11.07, 25.67], [-2.03, 12.3, 24.49], [-3.92, 13.53, 23.17], [-6.41, 14.39, 36.14], [-4.52, 15.55, 34.85], [-6.48, 16.71, 33.59], [-6.22, 14.49, 30.9], [-4.34, 15.64, 29.62], [-6.31, 16.79, 28.34], [-6.0, 14.54, 25.78], [-4.13, 15.74, 24.47], [-6.06, 16.74, 23.06], [1.71, 7.55, 36.14], [3.61, 8.71, 34.85], [1.65, 9.87, 33.59], [1.91, 7.64, 30.9], [3.78, 8.8, 29.62], [1.81, 9.95, 28.34], [2.06, 7.66, 25.54], [3.92, 8.86, 24.17], [1.78, 9.99, 23.13], [-3.85, 4.13, 36.14], [-1.95, 5.29, 34.85], [-3.91, 6.45, 33.59], [-3.65, 4.22, 30.9], [-1.78, 5.38, 29.62], [-3.75, 6.53, 28.34], [-3.44, 4.25, 25.85], [-1.6, 5.36, 24.44], [-3.62, 6.53, 23.19], [-5.98, 7.55, 36.14], [-4.09, 8.71, 34.85], [-6.05, 9.87, 33.59], [-5.79, 7.64, 30.9], [-3.91, 8.8, 29.62], [-5.89, 9.95, 28.34], [-5.5, 7.73, 25.78], [-3.69, 8.84, 24.37], [-5.57, 10.08, 22.62], [-8.12, 10.97, 36.14], [-6.23, 12.13, 34.85], [-8.19, 13.29, 33.59], [-7.93, 11.07, 30.9], [-6.05, 12.22, 29.62], [-8.02, 13.37, 28.34], [-7.75, 11.04, 25.47], [-5.83, 12.29, 24.35], [-7.77, 13.4, 23.14], [0.0, 4.13, 36.14], [1.9, 5.29, 34.85], [-0.06, 6.45, 33.59], [0.2, 4.22, 30.9], [2.07, 5.38, 29.62], [0.1, 6.53, 28.34], [0.42, 4.26, 25.7], [2.27, 5.35, 24.35], [0.22, 5.96, 22.6]], "largest_force_eV_per_A": 0.045}, "notes_on_the_results": {"warnings": ["Sr₃SnO has few states at its Fermi level, which its faces, strain or doping can therefore move, and it's calculated without spin–orbit coupling."]}, "run_times": ["structure search with the learned potential PET-MAD and D3 (198 atoms): 209 s on 16 vCPUs (AMD EPYC).", "r²SCAN+rVV10 relaxation of a slab in our DFT code, 3 runs (108 to 198 atoms): 149 to 1,490 s each on 16 vCPUs (Intel Xeon).", "r²SCAN+rVV10 single point of a slab in our DFT code, 2 runs (198 atoms): 628 to 755 s each on 60 vCPUs (AMD EPYC, Intel Xeon).", "r²SCAN+rVV10 relaxation of a slab in our DFT code, 2 runs (90 atoms): 794 to 803 s each on 16 vCPUs (Intel Xeon).", "r²SCAN+rVV10 single point of a slab in our DFT code, 2 runs (90 atoms): 891 to 1,299 s each on 16 vCPUs (Intel Xeon).", "r²SCAN+rVV10 single point of a slab in our DFT code (108 atoms): 402 s on 16 vCPUs (Intel Xeon)."]}